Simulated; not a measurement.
{"formula": "Ba2AuP2", "space_group": "C2/m", "property": "orbital make-up of the electronic states", "method": {"name": "r²SCAN+rVV10, with Löwdin's projections of the states", "program": "our DFT code", "known_error": "In our tests on 61 crystals, our DFT code and VASP agreed within 0.05 eV on a centre and 1 point on a share nine times in ten, but another choice of orbitals often changes a share by 10 to 60% of itself, and typically moves a centre by 0.1 eV, or by 0.3 for an early metal's d and 0.7 for a metal's p."}, "notes": ["Our DFT code projects the states on free atoms' orbitals, made orthogonal by Löwdin's method, and our own script averages over energy, so counts and shares are approximate.", "A shell's centre is the mean energy of the middle 80% of its filled states, over all its element's atoms, and its marks are the means around their 10% and 90% points. Its count includes its share of the bonds, so a formally empty shell has one too.", "Energies are from the Fermi level, and states are counted down to −12 eV, or −17 for Ba 5p and P 3p. A shell may have gaps between its marks, so its centre is a mean and needn't be a level. Weight in a distant band can pull a mark far out, and the centre too.", "Densities of states are of both spins, and are converged to about 5%, except beside narrow peaks and in dips. Those at the Fermi level are averaged over about 0.1 eV, so beside a steep edge they take in its tail.", "The rest of the states lies in shells that aren't named, such as most elements' outer s, or in no orbital, as between the atoms. Most metals' empty p shells aren't projected on, so their neighbours' counts and shares take in part of that weight.", "The empty d shell of Ba is projected on for the shares, and not for the counts.", "The d shell of Ba is wide enough to take in part of the neighbours' states, so its weight at the Fermi level can be too high.", "These states are calculated without spin–orbit coupling, which would split Au 5d and Ba 5p.", "The remaining notes are on the crystal's structure and ground state.", "The ground state's two gaps alone don't show whether spin–orbit coupling has inverted the bands."], "caution": "The crystal's structure or ground state is in some doubt; see the notes after the results.", "structure": {"cell": {"a": 11.718, "b": 4.401, "c": 11.198, "beta": 108.88}, "sites": [["Ba", "4i", 0.0859, 0, 0.4053], ["Ba", "4i", 0.2973, 0, 0.8526], ["Au", "4i", 0.4298, 0, 0.1751], ["P", "4i", 0.0408, 0, 0.921], ["P", "4i", 0.3466, 0, 0.3554]], "relaxed_in": "r²SCAN+rVV10", "starting_structure": "a calculated one from the Alexandria database"}, "values": {"filled_shells": {"Ba 5p": {"electrons_per_atom": 6.0, "centre_eV": -14.0, "lower_mark_eV": -14.6, "upper_mark_eV": -13.1}, "Au 5d": {"electrons_per_atom": 9.6, "centre_eV": -5.46, "lower_mark_eV": -6.4, "upper_mark_eV": -3.9}, "P 3p": {"electrons_per_atom": 4.5, "centre_eV": -2.88, "lower_mark_eV": -6.9, "upper_mark_eV": -1.2}}, "states_at_the_fermi_level_per_eV_per_atom": 0.034, "mean_states_per_eV_per_atom_in_ranges_from_the_fermi_level": {"−1.5 to 0 eV": 0.32, "−0.3 to 0 eV": 0.022, "0 to 0.3 eV": 0.24, "0 to 1.5 eV": 0.49}, "shares_at_the_fermi_level_percent": {"Ba 5d": 58, "P 3p": 18, "Au 5d": 5, "the rest": 20}, "states_at_the_fermi_level_per_eV_per_atom_of_its_element": {"Ba 5d": 0.049, "Au 5d": 0.008, "P 3p": 0.015}}, "ground_state": {"method": "r²SCAN+rVV10", "program": "our DFT code", "energy_above_hull_meV_per_atom": 51, "magnetic_order": "none"}, "notes_on_the_results": {"notes": ["Within 1.5 eV of the Fermi level the density of states, per eV and atom and averaged over about 0.1 eV, is highest (0.85) at −1.45 eV. It stays above half of that from −2.53 to −0.93 eV, which reaches beyond those 1.5 eV. Within 1.5 eV of the Fermi level it is lowest (0.019) at −0.10 eV.", "The remaining notes are on the crystal's structure and ground state.", "The ground state's bands, in r²SCAN+rVV10, touch or overlap only slightly, and that functional can close a real gap."]}, "run_times": {"this_property": ["Our DFT code, r²SCAN+rVV10 single point with density of states, 2 runs (10 atoms, 9×9×9 k-mesh, 17×17×17 k-mesh for the density of states): 2.9 to 3.7 min each on 16 vCPUs (Intel Xeon).", "Of these, the runs added for the analysis of the shells (methods run: r²SCAN+rVV10) used 59 vCPU-minutes.", "Of these, the runs added for the analysis of the Fermi level (methods run: r²SCAN+rVV10) used 47 vCPU-minutes.", "A calculation may also rest on runs that weren't added for it."]}}